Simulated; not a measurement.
{"formula": "Hg11Ga4P4Cl16", "space_group": "C2/m", "property": "refractive index and optical absorption", "method": {"name": "r²SCAN+rVV10 by independent particles, moved to HSE06's gap, without excitons, local fields, phonons or spin–orbit coupling", "program": "dft", "known_error": "In our tests on 54 crystals with direct gaps over 1.2 eV, it missed the refractive index measured below the gap by 3% on average, while Abbe numbers were about a quarter too high, and absorption near the edge was often only half the measured."}, "notes": ["If p, d or f levels of Hg form a band edge, spin–orbit coupling mixes them, which can shrink the spread between polarisations.", "The onsets share the error of HSE06's gap. In our tests on 150 semiconductors to which it gave 1 to 4 eV, HSE06 missed the measured gap by 0.3 eV on average, and was up to about 1 eV too narrow in ionic ones.", "Coordinates of k are in the reciprocal axes of the conventional cell.", "The remaining notes are on the crystal's structure and ground state.", "The gap in r²SCAN+rVV10 is typically 20 to 30% too narrow, by our tests."], "caution": "Some of these results are doubtful; see the notes after them.", "values": {"refractive_index_at_long_wavelengths": 2.17, "electronic_permittivity": 4.71, "refractive_index_at_589_nm": 2.34, "refractive_index_at_589_nm_by_polarisation": {"along b": 2.12, "at 5° from a": 2.15, "nearly perpendicular to the ab plane": 2.7}, "birefringence_at_long_wavelengths": 0.367, "birefringence_at_589_nm": 0.586, "abbe_number": 7.3, "onset_of_direct_absorption_at_1_per_μm_eV": 3.01, "onset_above_band_gap_eV": 0.3, "onset_of_direct_absorption_at_10_per_μm_eV": 3.17, "direct_absorption_at_589_nm_per_μm": 0, "efficiency_of_an_ideal_solar_cell_0.5_μm_thick_by_direct_absorption_percent": 3.9}, "structure": {"cell": {"a": 12.682, "b": 7.288, "c": 22.267, "beta": 102.16}, "sites": [["Hg", "2a", 0, 0, 0], ["Hg", "4i", 0.0058, 0, 0.1176], ["Hg", "4i", 0.2044, 0, 0.2844], ["Hg", "4i", 0.4611, 0, 0.4417], ["Hg", "8j", -0.0454, 0.2508, 0.279], ["Ga", "4i", 0.2522, 0, 0.6143], ["Ga", "4i", 0.3183, 0, 0.1156], ["P", "4i", 0.0219, 0, 0.2306], ["P", "4i", 0.3914, 0, 0.3309], ["Cl", "4i", 0.0778, 0, 0.5824], ["Cl", "4i", 0.2883, 0, 0.7154], ["Cl", "4i", 0.2812, 0, 0.0168], ["Cl", "4i", 0.5071, 0, 0.8466], ["Cl", "8j", 0.2483, 0.2592, 0.8457], ["Cl", "8j", 0.1745, 0.253, 0.4147]], "relaxed_in": "r²SCAN+rVV10", "starting_structure": "a measured one from the Crystallography Open Database"}, "ground_state": {"method": "r²SCAN+rVV10", "program": "dft", "energy_above_hull_meV_per_atom": 0, "magnetic_order": "none"}, "notes_on_the_results": {"notes": ["Every transition is moved up by 0.44 eV, which makes the least direct gap 3.01 eV, as in HSE06. The band gap in HSE06 is 2.71 eV, and without phonons nothing is absorbed between the two.", "The transition across r²SCAN+rVV10's least direct gap, at the zone-boundary point k = (0, 0, 0.5), is allowed: its Kane energy 2|p|²/m is 3.63 eV, as a mean over polarisations.", "Some polarisation reaches 1 per μm at 3.01 eV, and at 3.19 eV all of them do, a spread of 0.18 eV. The first polarisation lies nearly perpendicular to the ab plane and the last along b, 90° apart.", "Up to 10 eV, the mean ε₂, smoothed by 0.1 eV, has peaks of 7.8 at 3.3 eV, 5.6 at 4.0 eV, 5.0 at 5.5 eV and 4.1 at 8.9 eV.", "Sunlight (AM1.5G) offers 3.9 mA/cm² above the band gap of 2.71 eV, of which a film 500 nm thick on a mirror, with no reflection at its front, absorbs 1.8 by direct transitions. With only the radiative loss of a perfect absorber with that gap, a film's efficiency would be 3.9%.", "Spin–orbit coupling, which is left out, widens the least direct gap by 0.07 eV, and may move the onsets by as much.", "The remaining notes are on the crystal's structure and ground state.", "The crystal's relaxation moved far from the starting structure."]}, "run_times": {"this_property": ["HSE06 single point with band energies (35 atoms, 9 k-points, bands at 6 k-points): 81 s on 32 vCPUs (Intel Xeon).", "r²SCAN+rVV10 single point with independent-particle optics (35 atoms, 16 k-points, 379 bands, k·p interpolation between the k-points): 2.2 min on 16 vCPUs (Intel Xeon).", "r²SCAN+rVV10 single point with independent-particle optics (35 atoms, 16 k-points, 1 k-point for the optics, 75 empty bands): 57 s on 16 vCPUs (Intel Xeon).", "Together these used 94 vCPU-minutes."]}}